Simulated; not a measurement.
{"formula": "Rb2CePaTe4", "space_group": "P2/m", "property": "orbital make-up of the electronic states", "method": {"name": "r²SCAN+rVV10, with Löwdin's projections of the states", "program": "our DFT code", "known_error": "In our tests on 61 crystals, our DFT code and VASP agreed within 0.05 eV on a centre and 1 point on a share nine times in ten, but another choice of orbitals often changes a share by 10 to 60% of itself, and typically moves a centre by 0.1 eV, or by 0.3 for an early metal's d and 0.7 for a metal's p."}, "notes": ["Our DFT code projects the states on free atoms' orbitals, made orthogonal by Löwdin's method, and our own script averages over energy, so counts and shares are approximate.", "A shell's centre is the mean energy of the middle 80% of its filled states, over all its element's atoms, and its marks are the means around their 10% and 90% points. Its count includes its share of the bonds, so a formally empty shell has one too.", "Energies are from the Fermi level, and states are counted down to −12 eV, or −17 for Rb 4p, Ce 5d, Pa 6d, Te 5s and Te 5p. A shell may have gaps between its marks, so its centre is a mean and needn't be a level. Weight in a distant band can pull a mark far out, and the centre too.", "In reality the 5f states of Pa are much changed by spin–orbit coupling and by correlation, which are left out, so their figures are only a rough guide.", "Densities of states are of both spins, and are converged to about 5%, except beside narrow peaks and in dips. Those at the Fermi level are averaged over about 0.1 eV, so beside a steep edge they take in its tail.", "The empty d shell of Rb isn't projected on, though those of Ca, Sr and Ba are. So the other atoms' figures take in part of that weight, and can read up to about a fifth higher than they would beside one of those three.", "The rest of the states lies in shells that aren't named, such as most elements' outer s, or in no orbital, as between the atoms. Most metals' empty p shells aren't projected on, so their neighbours' counts and shares take in part of that weight.", "The d shells of Ce and Pa are wide enough to take in part of the neighbours' states, so their weight in the filled states and at the Fermi level can be too high.", "These states are calculated without spin–orbit coupling, which would split Ce 4f, Rb 4p and Te 5p.", "The remaining notes are on the crystal's structure and ground state.", "Few compounds of Pa have been made, so a missing competing phase is likelier than usual.", "r²SCAN leaves the 4f electron of trivalent Ce at the Fermi level, which can make an insulator a metal. A partly filled 4f shell has several states in r²SCAN, and a calculation can end in one that is up to 0.1 eV per atom above the lowest.", "A partly filled 5f shell has several states in r²SCAN, and a calculation can end in one that is up to 0.1 eV per atom above the lowest, with another gap and another ranking of the magnetic orders. In our tests, r²SCAN's volumes for metals with moments on uranium, plutonium or americium ran from 6% too small to 15% too large.", "The ground state's moments on protactinium are the spins alone, without the orbital moments that spin–orbit coupling brings. The real moments on protactinium, and their order, may be quite different, and in many such metals they vanish.", "DFT can miss strong correlation in the 5f bands of protactinium, so the real states at the Fermi level may be quite different.", "r²SCAN+rVV10 can give a metal moments that are too large, or that the real one lacks, and can choose the wrong order."], "caution": "The crystal's structure or ground state is in some doubt; see the notes after the results.", "structure": {"cell": {"a": 8.031, "b": 4.556, "c": 8.878, "beta": 106.99}, "sites": [["Rb", "1a", 0, 0, 0], ["Rb", "1e", 0.5, 0.5, 0], ["Ce", "1f", 0, 0.5, 0.5], ["Pa", "1g", 0.5, 0, 0.5], ["Te", "2m", 0.2425, 0, 0.7094], ["Te", "2n", 0.2673, 0.5, 0.2914]], "relaxed_in": "r²SCAN+rVV10", "starting_structure": "a calculated one from the Alexandria database"}, "values": {"filled_shells": {"Rb 4p": {"electrons_per_atom": 6.0, "centre_eV": -12.66, "lower_mark_eV": -12.8, "upper_mark_eV": -12.2}, "Ce 5d": {"electrons_per_atom": 1.8, "centre_eV": null, "lower_mark_eV": null, "upper_mark_eV": -1.8}, "Ce 4f": {"electrons_per_atom": 1.3, "centre_eV": -0.86, "lower_mark_eV": -2.1, "upper_mark_eV": -0.5}, "Pa 6d": {"electrons_per_atom": 2.3, "centre_eV": null, "lower_mark_eV": null, "upper_mark_eV": -1.6}, "Pa 5f": {"electrons_per_atom": 1.9, "centre_eV": -0.69, "lower_mark_eV": -2.9, "upper_mark_eV": -0.1}, "Te 5s": {"electrons_per_atom": 1.7, "centre_eV": -11.5, "lower_mark_eV": -12.2, "upper_mark_eV": -11.2}, "Te 5p": {"electrons_per_atom": 4.7, "centre_eV": -3.17, "lower_mark_eV": -4.1, "upper_mark_eV": -2.4}}, "states_at_the_fermi_level_per_eV_per_atom": 0.29, "mean_states_per_eV_per_atom_in_ranges_from_the_fermi_level": {"−1.5 to 0 eV": 0.25, "−0.3 to 0 eV": 0.66, "0 to 0.3 eV": 0.79, "0 to 1.5 eV": 1.87}, "shares_at_the_fermi_level_percent": {"Pa 5f": 30, "Ce 4f": 24, "Pa 6d": 24, "Ce 5d": 11, "Te 5p": 5, "the rest": 6}, "states_at_the_fermi_level_per_eV_per_atom_of_its_element": {"Ce 5d": 0.26, "Ce 4f": 0.55, "Pa 6d": 0.54, "Pa 5f": 0.69, "Te 5s": 0.002, "Te 5p": 0.028}}, "ground_state": {"method": "r²SCAN+rVV10", "program": "our DFT code", "energy_above_hull_meV_per_atom": 16, "magnetic_order": "ferromagnetic", "kind_of_order_is_decided_in_this_method": false}, "notes_on_the_results": {"notes": ["Part of Ce 5d lies far down, among the s bands, which pull its lower mark down to −9.6 eV, and can pull its centre too, which comes out at −3.73 eV, so neither is given as a value.", "Part of Pa 6d lies far down, among the s bands, which pull its lower mark down to −10.8 eV, and can pull its centre too, which comes out at −4.10 eV, so neither is given as a value.", "Within 1.5 eV of the Fermi level the density of states, per eV and atom and averaged over about 0.1 eV, is highest (4.13) at +1.25 eV. Unaveraged, it is under 0.002, as in a gap or a very light band, from about −1.88 to −0.83 eV.", "The remaining notes are on the crystal's structure and ground state.", "The magnetic order is undecided, since an order that lay near or below parallel spins in rougher runs has no final run on this structure.", "Spin–orbit coupling takes the ground state's density of states at the Fermi level from 0.29 to 0.62 per eV per atom. So large a change may come from a sharp peak, and is then unreliable."]}, "run_times": {"this_property": ["Our DFT code, r²SCAN+rVV10 single point with density of states (16 atoms, 96 k-points, 600-point k-mesh for the density of states, spin-polarised): 5.2 min on 16 vCPUs (AMD EPYC)."]}}